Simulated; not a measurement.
{"formula": "C16H10BrF3N2O", "space_group": "P-1", "property": "Bader charges", "method": {"name": "r²SCAN+rVV10, with Bader's analysis of the density", "program": "our DFT code", "known_error": "In our tests on over 100 crystals, our DFT code's and VASP's mean charges of an element differed by 0.01 e in the median, and by about 0.3 e at most, in perchlorates, where our DFT code's match a calculation with all the electrons."}, "notes": ["Sites are numbered by element in the order of the structure's list, and are given only where an element's atoms differ by 0.05 e or more.", "A Bader charge is not an oxidation state: in a salt it's usually smaller, and in an alloy it also counts how the atoms share the space.", "Our own script averages the atoms' charges, and gives any maximum of the density on a bond between two like atoms of a non-metal or metalloid to those atoms.", "The remaining notes are on the crystal's structure and ground state.", "In a crystal of molecules, the gap in r²SCAN+rVV10 was typically 35 to 45% narrower than by G₀W₀ in our tests."], "caution": "The crystal's structure or ground state is in some doubt; see the notes after the results.", "values": {"mean_charges_e": {"C": 0.31, "H": 0.09, "O": -1.2, "N": -1.26, "Br": -0.06, "F": -0.68}, "charges_of_unlike_sites_e": {"C1": 0.03, "C2": -0.02, "C3": -0.03, "C4": 0.05, "C5": 1.01, "C6": 0.02, "C7": -0.04, "C8": 0.98, "C9": -0.12, "C10": 0.01, "C11": -0.01, "C12": 0.01, "C13": 0.03, "C14": 1.82, "C15": 0.23, "C16": 0.98, "H1": 0.12, "H2": 0.13, "H3": 0.09, "H4": 0.06, "H5": 0.08, "H6": 0.1, "H7": 0.1, "H8": 0.05, "H9": 0.09, "H10": 0.04}, "mean_basin_volumes_Å3": {"C": 8.5, "H": 6.1, "O": 18.5, "N": 21.6, "Br": 37.0, "F": 14.8}}, "structure": {"cell": {"a": 6.926, "b": 7.079, "c": 15.463, "alpha": 101.13, "beta": 79.59, "gamma": 96.96}, "sites": [["C", "2i", 0.0649, 0.0807, 0.3298], ["C", "2i", 0.0964, 0.2914, 0.3126], ["C", "2i", 0.1075, 0.9625, 0.1618], ["C", "2i", -0.005, 0.0729, 0.7473], ["C", "2i", 0.1356, 0.3206, 0.2166], ["C", "2i", 0.1418, 0.8062, 0.0928], ["C", "2i", 0.1578, 0.1513, 0.1446], ["C", "2i", 0.1685, 0.2688, 0.4998], ["C", "2i", 0.2238, 0.8404, 0.008], ["C", "2i", 0.2563, 0.0453, 0.3576], ["C", "2i", 0.2378, 0.1808, 0.0578], ["C", "2i", 0.2772, 0.3875, 0.3565], ["C", "2i", 0.2719, 0.0262, -0.011], ["C", "2i", 0.2167, 0.0846, 0.7438], ["C", "2i", 0.308, 0.2432, 0.4158], ["C", "2i", 0.5059, 0.2651, 0.4385], ["H", "2i", -0.0341, 0.2155, 0.7378], ["H", "2i", 0.1059, 0.6602, 0.1057], ["H", "2i", 0.0319, 0.6309, 0.655], ["H", "2i", 0.0514, 0.9249, 0.6125], ["H", "2i", 0.2412, 0.9244, 0.3931], ["H", "2i", 0.2547, 0.5313, 0.3945], ["H", "2i", 0.2751, 0.3276, 0.0459], ["H", "2i", 0.3741, 1.0244, 0.3002], ["H", "2i", 0.3364, 0.0485, 0.9223], ["H", "2i", 0.41, 0.3961, 0.3065], ["O", "2i", 0.1589, 0.4854, 0.2009], ["N", "2i", 0.0565, 0.2878, 0.565], ["N", "2i", 0.3383, 0.7188, 0.543], ["Br", "2i", 0.2711, 0.6251, 0.9156], ["F", "2i", 0.2763, 0.9151, 0.7534], ["F", "2i", 0.2797, 0.2204, 0.8091], ["F", "2i", 0.3177, 0.1283, 0.6664]], "relaxed_in": "r²SCAN+rVV10", "starting_structure": "a measured one from the Crystallography Open Database"}, "ground_state": {"method": "r²SCAN+rVV10", "program": "our DFT code", "energy_above_hull_meV_per_atom": 346, "magnetic_order": "none"}, "notes_on_the_results": {"notes": ["The basins leave out 7% of the cell, where the density is under 0.001 electrons per bohr³.", "The remaining notes are on the crystal's structure and ground state.", "The crystal's relaxation moved far from the starting structure.", "Its volume ends 8% smaller and its cell's c ends 7% shorter than in the measured structure from which it began. The calculation leaves out thermal and zero-point expansion."]}, "run_times": {"this_property": ["Our DFT code, r²SCAN+rVV10 single point with Bader charges (66 atoms, 60 k-points): 67 s on 16 vCPUs (Intel Xeon)."]}}